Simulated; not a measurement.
{"formula": "Tl5CoCl8", "space_group": "I-4m2", "property": "orbital make-up of the electronic states", "method": {"name": "r²SCAN+U+rVV10 (U = 2.3 eV on Co), with Löwdin's projections of the states", "program": "our DFT code", "known_error": "In our tests on eleven compounds of Cr to Ni, VASP's U, which acts on other orbitals than our DFT code's, gave the d states 1 to 9 points more of the valence edge, in one made the lowest empty state another band's, and moved the d states' centre up by up to 0.4 eV and the anion's p down by up to 0.6 in the five where those were compared, while another choice of orbitals often changes a share by 10 to 60% of itself."}, "notes": ["Our DFT code projects the states on free atoms' orbitals, made orthogonal by Löwdin's method, and our own script averages over energy, so counts and shares are approximate.", "A shell's centre is the mean energy of the middle 80% of its filled states, over all its element's atoms, and its marks are the means around their 10% and 90% points. Its count includes its share of the bonds, so a formally empty shell has one too.", "Energies are from the valence-band top, and states are counted down to −12 eV, or −17 for Tl 6s, Tl 6p and Cl 3p. A shell may have gaps between its marks, so its centre is a mean and needn't be a level. Weight in a distant band can pull a mark far out, and the centre too.", "The U lowers the filled states of the shell that it acts on and raises the empty ones, so these figures depend on its size.", "The shares of the highest filled and the lowest empty state are means over any states that are degenerate with them. Those within 0.3 eV can differ, since a flatter band nearby can outweigh that state.", "The rest of the states lies in shells that aren't named, such as most elements' outer s, or in no orbital, as between the atoms. Most metals' empty p shells aren't projected on, so their neighbours' counts and shares take in part of that weight.", "These states are calculated without spin–orbit coupling, which would split Tl 6p.", "The remaining notes are on the crystal's structure and ground state.", "In our tests on five chlorides and bromides, the gap in r²SCAN with a U was up to 1.5 eV too narrow.", "r²SCAN+U+rVV10 can choose the wrong magnetic order, or give one to a crystal that really has none.", "With a U, an order of the d orbitals can distort a crystal far more than it really does."], "caution": "The crystal's structure or ground state is in some doubt; see the notes after the results.", "values": {"filled_shells": {"Tl 6s": {"electrons_per_atom": 1.9, "centre_eV": -3.1, "lower_mark_eV": -4.7, "upper_mark_eV": -0.3}, "Tl 6p": {"electrons_per_atom": 0.8, "centre_eV": null, "lower_mark_eV": null, "upper_mark_eV": -0.8}, "Co 3d": {"electrons_per_atom": 7.0, "centre_eV": -5.16, "lower_mark_eV": -6.7, "upper_mark_eV": -1.8}, "Cl 3p": {"electrons_per_atom": 5.4, "centre_eV": -2.17, "lower_mark_eV": -4.2, "upper_mark_eV": -0.8}}, "shares_within_0.3_eV_of_the_valence_band_top_percent": {"Cl 3p": 61, "Tl 6s": 33, "Tl 6p": 4, "Co 3d": 1, "the rest": 1}, "shares_within_0.3_eV_of_the_conduction_band_bottom_percent": {"Co 3d": 68, "Cl 3p": 27, "Tl 6s": 2, "Tl 6p": 1, "the rest": 2}, "shares_of_the_highest_filled_state_percent": {"Cl 3p": 64, "Tl 6s": 32, "Tl 6p": 3, "the rest": 1}, "shares_of_the_lowest_empty_state_percent": {"Co 3d": 79, "Cl 3p": 18, "Tl 6p": 1, "the rest": 1}}, "structure": {"cell": {"a": 8.704, "c": 12.528}, "sites": [["Tl", "2a", 0, 0, 0], ["Tl", "8i", 0.2415, 0, 0.3773], ["Co", "2c", 0, 0.5, 0.25], ["Cl", "8i", 0.2802, 0, 0.1423], ["Cl", "8i", 0.3011, 0, 0.644]], "relaxed_in": "r²SCAN+U+rVV10 (U = 2.3 eV on Co)", "starting_structure": "a calculated one from the Alexandria database"}, "ground_state": {"method": "r²SCAN+U+rVV10", "program": "our DFT code", "energy_above_hull_meV_per_atom": 152, "magnetic_order": "antiferromagnetic"}, "notes_on_the_results": {"notes": ["Part of Tl 6p lies far down, among the s bands, which pull its lower mark down to −14.3 eV, and can pull its centre too, which comes out at −4.23 eV, so neither is given as a value.", "The remaining notes are on the crystal's structure and ground state.", "The crystal's relaxation began in space group F-43m with 14 atoms in the primitive cell, and didn't keep that symmetry.", "The electrons with a U may settle in several states, and this is the lowest that a search found in this cell."]}, "run_times": {"this_property": ["Our DFT code, r²SCAN+U+rVV10 single point with density of states (28 atoms, 48 k-points, 245-point k-mesh for the density of states, spin-polarised): 6.1 min on 16 vCPUs (Intel Xeon)."]}}